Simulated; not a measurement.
{"formula": "PbOsCl6", "space_group": "C2/c", "property": "refractive index and optical absorption", "method": {"name": "r²SCAN+rVV10 by independent particles, moved to HSE06's gap, without excitons, local fields, phonons or spin–orbit coupling", "program": "dft", "known_error": "We have no test on magnets, and in our tests on 54 other crystals with direct gaps over 1.2 eV, it missed the refractive index measured below the gap by 3% on average."}, "notes": ["Spin–orbit coupling, which is left out, may change the gap and this spectrum.", "The onsets share the error of HSE06's gap. In our one test on a magnet of a 4d or 5d metal HSE06's gap was about 2 eV wider than the measured one, and in 44 magnetic insulators of 3d metals it missed by 0.7 eV on average.", "The remaining notes are on the crystal's structure and ground state.", "Without a U, the gap in r²SCAN+rVV10 of a compound with moments on an open d shell can be several times too narrow.", "The magnetic orders were compared without spin–orbit coupling, which is strong on Os, and can change which is lowest.", "r²SCAN+rVV10 can choose the wrong magnetic order, or give one to a crystal that really has none."], "caution": "Some of these results are doubtful; see the notes after them.", "values": {"refractive_index_at_long_wavelengths": 2.26, "electronic_permittivity": 5.13, "refractive_index_at_589_nm": 2.28, "refractive_index_at_589_nm_by_polarisation": {"at 10° from c": 2.04, "along b": 2.19, "nearly perpendicular to the bc plane": 2.59}, "birefringence_at_long_wavelengths": 0.105, "birefringence_at_589_nm": 0.549, "abbe_number": null, "onset_of_direct_absorption_at_1_per_μm_eV": 1.71, "onset_above_band_gap_eV": 0.03, "onset_of_direct_absorption_at_10_per_μm_eV": 1.8, "direct_absorption_at_589_nm_per_μm": 0.088, "efficiency_of_an_ideal_solar_cell_0.5_μm_thick_by_direct_absorption_percent": 21.6}, "structure": {"cell": {"a": 9.486, "b": 8.068, "c": 10.347, "beta": 85.94}, "sites": [["Pb", "4e", 0, 0.013, 0.25], ["Os", "4c", 0.25, 0.25, 0], ["Cl", "8f", 0.0303, 0.3286, 0.0854], ["Cl", "8f", 0.1782, 0.2825, 0.7885], ["Cl", "8f", 0.1788, 0.0285, 0.5004]], "relaxed_in": "r²SCAN+rVV10", "starting_structure": "a calculated one from the Alexandria database"}, "ground_state": {"method": "r²SCAN+rVV10", "program": "dft", "energy_above_hull_meV_per_atom": 0, "magnetic_order": "antiferromagnetic"}, "notes_on_the_results": {"notes": ["Every transition is moved up by 1.09 eV, which makes the least direct gap 1.68 eV, as in HSE06. That is also its band gap.", "The transition across r²SCAN+rVV10's least direct gap is forbidden or nearly so: its Kane energy 2|p|²/m is under 0.01 eV. No transition at that point up to 3.0 eV higher has a mean Kane energy of 1 eV.", "The polarisations' onsets lie close together: their spread, from where one reaches 1 per μm to where all do, is 0.07 eV.", "Up to 9 eV, the mean ε₂, smoothed by 0.1 eV, has 5 peaks, of which the lowest in energy and the most prominent are 2.3 at 1.9 eV, 2.5 at 2.7 eV, 4.2 at 3.7 eV and 6.3 at 7.8 eV.", "Light of 589 nm lies above the direct gap, so the index there is the real part of a complex one, which we haven't tested and which can change fast with the wavelength. The mean index rises by 0.6501 from 656 to 486 nm, for an Abbe number of 2.0, which doesn't count, since the crystal absorbs at or near those wavelengths.", "Sunlight (AM1.5G) offers 23.0 mA/cm² above the band gap of 1.68 eV, of which a film 500 nm thick on a mirror, with no reflection at its front, absorbs 17.1. With only the radiative loss of a perfect absorber with that gap, a film's efficiency would be 21.6%. That is as uncertain as the absorption near the edge.", "The shift exceeds the gap that it corrects, so the strength of the absorption near the edge is uncertain. Where that absorption is strong, the index is uncertain too, even at long wavelengths. In a magnet one shift for all transitions is crude, and those within an ion's own shell, which colour many such crystals, are missing. With Pb, spin–orbit coupling could lower the edge by anything from almost nothing to about 1.2 eV, and no value from this spectrum is corrected for that. If p, d or f levels of Pb and Os form a band edge, spin–orbit coupling mixes them, which can brighten a weak or forbidden transition, though not one that parity forbids.", "The remaining notes are on the crystal's structure and ground state.", "The crystal's relaxation moved far from the starting structure.", "The ground state's band edges weren't searched for again with spin–orbit coupling, so its gap with that may be too wide."]}, "run_times": {"this_property": ["HSE06 single point with band energies (32 atoms, 12 k-points, bands at 6 k-points, spin-polarised): 79 s on 32 vCPUs (Intel Xeon).", "r²SCAN+rVV10 single point with independent-particle optics (32 atoms, 48 k-points, 12-point k-mesh for the optics, 308 bands, k·p interpolation between the k-points, spin-polarised): 57 s on 16 vCPUs (AMD EPYC).", "r²SCAN+rVV10 single point with independent-particle optics (32 atoms, 48 k-points, 1 k-point for the optics, 67 empty bands, spin-polarised): 60 s on 16 vCPUs (Intel Xeon).", "Together these used 73 vCPU-minutes."]}}